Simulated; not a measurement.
{"formula": "Sc2Mn12GaGe11", "space_group": "P-6m2", "property": "orbital make-up of the electronic states", "method": {"name": "r²SCAN, with Löwdin's projections of the states", "program": "our DFT code", "known_error": "In our tests on 61 crystals, our DFT code and VASP agreed within 0.05 eV on a centre and 1 point on a share nine times in ten, but another choice of orbitals often changes a share by 10 to 60% of itself, and typically moves a centre by 0.1 eV, or by 0.3 for an early metal's d and 0.7 for a metal's p."}, "notes": ["Our DFT code projects the states on free atoms' orbitals, made orthogonal by Löwdin's method, and our own script averages over energy, so counts and shares are approximate.", "A shell's centre is the mean energy of the middle 80% of its filled states, over all its element's atoms, and its marks are the means around their 10% and 90% points. Its count includes its share of the bonds, so a formally empty shell has one too.", "Energies are from the Fermi level, and states are counted down to −12 eV, or −17 for Sc 3d, Ga 4s, Ga 4p, Ge 4s and Ge 4p. A shell may have gaps between its marks, so its centre is a mean and needn't be a level. Weight in a distant band can pull a mark far out, and the centre too.", "Densities of states are of both spins, and are converged to about 5%, except beside narrow peaks and in dips. Those at the Fermi level are averaged over about 0.1 eV, so beside a steep edge they take in its tail.", "The rest of the states lies in shells that aren't named, such as most elements' outer s, or in no orbital, as between the atoms. Most metals' empty p shells aren't projected on, so their neighbours' counts and shares take in part of that weight.", "The d shell of Sc is wide enough to take in part of the neighbours' states, so its weight in the filled states and at the Fermi level can be too high.", "The remaining notes are on the crystal's structure and ground state.", "r²SCAN can give a metal moments that are too large, or that the real one lacks, and can choose the wrong order."], "structure": {"cell": {"a": 5.127, "c": 16.253}, "sites": [["Sc", "2g", 0, 0, 0.2505], ["Mn", "6n", 0.5, 0.5, 0.3758], ["Mn", "6n", 0.5005, 0.4995, 0.1269], ["Ga", "1c", "1/3", "2/3", 0], ["Ge", "1d", "1/3", "2/3", 0.5], ["Ge", "1e", "2/3", "1/3", 0], ["Ge", "1f", "2/3", "1/3", 0.5], ["Ge", "2g", 0, 0, 0.0812], ["Ge", "2g", 0, 0, 0.4196], ["Ge", "2h", "1/3", "2/3", 0.2512], ["Ge", "2i", "2/3", "1/3", 0.2515]], "relaxed_in": "r²SCAN", "starting_structure": "a calculated one from the Materials Project"}, "values": {"filled_shells": {"Sc 3d": {"electrons_per_atom": 2.0, "centre_eV": -2.14, "lower_mark_eV": -7.0, "upper_mark_eV": -0.3}, "Mn 3d": {"electrons_per_atom": 5.9, "centre_eV": -2.02, "lower_mark_eV": -4.3, "upper_mark_eV": -0.6}, "Ga 4s": {"electrons_per_atom": 1.3, "centre_eV": -6.31, "lower_mark_eV": -9.5, "upper_mark_eV": -2.5}, "Ga 4p": {"electrons_per_atom": 2.2, "centre_eV": -3.68, "lower_mark_eV": -9.8, "upper_mark_eV": -0.9}, "Ge 4s": {"electrons_per_atom": 1.4, "centre_eV": -8.9, "lower_mark_eV": -11.3, "upper_mark_eV": -4.2}, "Ge 4p": {"electrons_per_atom": 3.0, "centre_eV": -3.49, "lower_mark_eV": -7.3, "upper_mark_eV": -1.0}}, "states_at_the_fermi_level_per_eV_per_atom": 0.3, "mean_states_per_eV_per_atom_in_ranges_from_the_fermi_level": {"−1.5 to 0 eV": 0.97, "−0.3 to 0 eV": 0.46, "0 to 0.3 eV": 0.27, "0 to 1.5 eV": 0.47}, "shares_at_the_fermi_level_percent": {"Mn 3d": 66, "Ge 4p": 16, "Sc 3d": 9, "Ga 4p": 2, "Ge 4s": 1, "the rest": 5}, "states_at_the_fermi_level_per_eV_per_atom_of_its_element": {"Sc 3d": 0.37, "Mn 3d": 0.44, "Ga 4s": 0.007, "Ga 4p": 0.16, "Ge 4s": 0.01, "Ge 4p": 0.12}}, "ground_state": {"method": "r²SCAN", "program": "our DFT code", "energy_above_hull_meV_per_atom": 10, "magnetic_order": "ferrimagnetic"}, "notes_on_the_results": {"notes": ["Within 1.5 eV of the Fermi level the density of states, per eV and atom and averaged over about 0.1 eV, is highest (1.32) at −0.95 eV. Within 1.5 eV of the Fermi level it is lowest (0.27) at +0.15 eV."]}, "run_times": {"this_property": ["Our DFT code, r²SCAN single point with density of states (26 atoms, 192 k-points, 900-point k-mesh for the density of states, spin-polarised): 9.9 min on 16 vCPUs (Intel Xeon)."]}}